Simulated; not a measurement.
{"formula": "Pb6(BAs4O16)(AsO4)", "space_group": "P-4", "property": "piezoelectric response", "method": {"name": "r²SCAN, from the Berry phases and stresses of strained cells, the Born charges and the vibrations at Γ, at 0 K", "program": "dft", "known_error": "In our tests of r²SCAN on three crystals like wurtzite, d₃₃ was 2 to 20% from the measured one, and a soft crystal's coefficients, or those whose electrons' and atoms' parts largely cancel, can be much further off."}, "notes": ["The coefficients are the independent ones of one domain, in Voigt's notation, with x along a and y in the plane of a and b. e is for a held strain, and d for a free crystal. Both change sign in the inverted crystal.", "The values leave out spin–orbit coupling.", "The remaining notes are on the crystal's structure and ground state.", "The gap in r²SCAN is typically 20 to 30% too narrow, by our tests.", "With spin–orbit coupling a gap in r²SCAN is usually too narrow, so it needn't be nearer the real one than the gap without."], "caution": "Some of these results are doubtful; see the notes after them.", "values": {"largest_longitudinal_e_C_per_m2": null, "largest_longitudinal_d_pC_per_N": null, "largest_shear_d_pC_per_N": null, "size_of_hydrostatic_d_pC_per_N": null, "largest_longitudinal_g_mV_m_per_N": null, "largest_thickness_coupling_k2_percent": null, "largest_shear_thickness_coupling_k2_percent": null, "largest_clamped_film_e31f_C_per_m2": null, "largest_harvesting_figure_GPa": null, "e_C_per_m2": null, "d_pC_per_N": null}, "structure": {"cell": {"a": 7.226, "c": 9.739}, "sites": [["Pb", "2g", 0, 0.5, 0.5313], ["Pb", "4h", 0.3353, 0.277, 0.8242], ["B", "1a", 0, 0, 0], ["As", "1d", 0.5, 0.5, 0.5], ["As", "4h", 0.226, 0.1975, 0.1979], ["O", "4h", 0.1397, 0.3572, 0.303], ["O", "4h", -0.005, 0.7186, 0.7276], ["O", "4h", 0.0457, 0.1647, 0.0811], ["O", "4h", 0.4187, 0.6735, 0.3999], ["O", "4h", 0.3998, 0.2931, 0.1051]], "relaxed_in": "r²SCAN", "starting_structure": "a calculated one from the Materials Project"}, "ground_state": {"method": "r²SCAN", "program": "dft", "energy_above_hull_meV_per_atom": 0, "magnetic_order": "none"}, "notes_on_the_results": {"notes": ["The numbers that follow are only as calculated, and are too unsure to count as results. A small error in the forces would change the coefficients e by more than a quarter, mostly through the vibration at 20 cm⁻¹. That vibration's kinetic energy is 53% Pb, 36% O and 11% As.", "Piezoelectric stress coefficients, with x along a and y in the plane of a and b: e₁₄ = 1.44, e₁₅ = 0.20, e₃₁ = −0.18 and e₃₆ = −0.09 C/m². Strain coefficients, for a free crystal, as calculated but too unsure to count: d₁₄ = 119, d₁₅ = 16.2, d₃₁ = −4.7 and d₃₆ = −5.1 pC/N.", "Elastic constants, with the atoms free and no field: C₁₁ = 93.6, C₁₂ = 51.6, C₁₃ = 49.8, C₃₃ = 121, C₄₄ = 12.1, C₆₆ = 22.8 and C₁₆ = −2.7 GPa.", "The longitudinal e is largest in size along (x, y, z) = (0.60, 0.56, 0.58), at +1.07 C/m². Of that, −0.03 comes from the electrons with the atoms held, and +1.10 from the atoms' shifts, to which the vibration at 20 cm⁻¹ (53% Pb, 36% O and 11% As, by kinetic energy) gives +1.14.", "The coupling k² of a plate's longitudinal thickness vibration is too unsure to count as a result, since a strain or a vibration is so soft that a small error in its stiffness would change it by more than a quarter. A shear thickness vibration's k² is too unsure to count as a result, since a small error in the forces would change it by more than a quarter.", "A clamped film's transverse coefficient e₃₁,f is too unsure to count as a result, since a small error in the forces would change it by more than a quarter.", "The strain coefficients d are too unsure to count one by one, since together they would change by more than a quarter with C₁₁, C₂₂, … C₆₆ each 1 GPa stiffer and the vibrations stiffer by their likely error. Most of that change comes from the vibrations, the lowest of which is at 20 cm⁻¹. So stiffened, the largest longitudinal d would be 12.9 pC/N, a plate's largest voltage coefficient g would be 51.3 mV m/N and the largest shear coefficient would be 36.5 pC/N. The crystal isn't polar, so an equal pressure on all sides gives no polarisation.", "Those oversensitive figures came out as follows: the longitudinal k² 3.9%, the shear k² 30.4%, e₃₁,f 2.31 C/m², e₃₁,f²/ε 13.2 GPa, the largest longitudinal d 45.0 pC/N, a plate's largest g 107.9 mV m/N and the largest shear coefficient 119.9 pC/N.", "The lowest vibration at Γ, at 20 cm⁻¹, is too near zero to tell whether the crystal would distort.", "The remaining notes are on the crystal's structure and ground state.", "The crystal's relaxation moved far from the starting structure.", "The ground state's band edges weren't searched for again with spin–orbit coupling, so its gap with that may be too wide."]}, "run_times": {"this_property": ["r²SCAN DFPT Γ-point phonons, permittivity and Born charges with their ground state (32 atoms, 36 k-points, further k-points of its own for the field's response): 3.6 min on 16 vCPUs (Intel Xeon).", "r²SCAN single point with Berry-phase polarisation (32 atoms, 48 k-points): 59 s on 4 vCPUs (Intel Xeon).", "r²SCAN single point with Berry-phase polarisation, 4 runs (32 atoms, 48 k-points): 20 to 37 s each on 16 vCPUs (Intel Xeon), summing to 1.8 min.", "Together these used 91 vCPU-minutes."]}}